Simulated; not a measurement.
{"series": "Core levels after adsorption of N2H4 on α-cristobalite SiO₂(101)", "what_changes": "how the surface is ended", "about": "These values are gathered from the members' own records, and the series may have further members that aren't given here. A pair of members is compared in the methods that have both. The methods disagree on it if two put it in opposite orders, each by more than any stated margin, and it's otherwise too close to tell if one is within that margin. Signs are counted likewise. A percentage is null where the mean size is within the margin. Agreement between methods doesn't show that they're right.", "quantities": [{"quantity": "N 1s binding energy from the clean face's vacuum level, in eV", "methods_and_checks": ["Plane-wave PAW DFT in VASP 6.6.1, as the difference of total energies with and without a core hole, corrected on a surface for the hole's periodic images. Each functional takes the same structure, which r²SCAN+rVV10 in our DFT code relaxed, mostly from a learned potential's proposal. Each element's binding energies are tied to one measured line, so the functionals' agreement on their size shows little, and it's their changes between members that test them. The runs have a frozen core, and on our test molecules r²SCAN's 2p shifts of Al, Si, P and S were on average 6 to 7% larger than all-electron PySCF's, by up to 0.6 eV, and some metals' were off by as large a share or more. A small shift whose initial- and final-state parts nearly cancel can be off by a larger one. A member with unlike atoms of an element gives the sort that its note names. Unless the quantity names an element, that atom can be of another element from one member to the next, as the one that binds comes first. Outside metals each face has its own zero, its vacuum level, so a change of binding energy between faces includes that of their potentials, and spectra wouldn't show it as it stands. Members can differ in their site and coverage, and their own records have the known errors."], "members": [{"member": "α-cristobalite SiO₂(101) with 4.9 F per nm²", "note": "1s of N in N2H4, bonded to 2 H and N, and to Si of the surface; its sort is unchecked against measurements", "r²SCAN": 408.01, "HSE06": 408.06, "PBEsol": 407.99}, {"member": "α-cristobalite SiO₂(101) with 4.9 single silanols per nm²", "note": "1s of N in N2H4 (which has no bond to the surface), bonded to 2 H and N; its sort is unchecked against measurements", "r²SCAN": 406.74, "HSE06": 406.77, "PBEsol": 406.75}, {"member": "α-cristobalite SiO₂(101) with 2.4 OSiMe₃ and 2.4 OH per nm²", "note": "1s of N in N2H4 (which has no bond to the surface), bonded to 2 H and N; the mean of 1 at 404.66 and 1 at 405.00 in r²SCAN; its sort is unchecked against measurements", "r²SCAN": 404.83, "HSE06": 404.86, "PBEsol": 404.8}], "agreement": {"margin": 0.1, "all methods": {"on_each_member's_sign": {"agree": 3, "disagree": 0}, "on_each_pair's_order": {"agree": 3, "disagree": 0}}, "HSE06 against r²SCAN": {"on_each_member's_sign": {"agree": 3, "disagree": 0}, "on_each_pair's_order": {"agree": 3, "disagree": 0}, "mean_difference": 0.0367, "mean_absolute_difference_as_percent_of_the_mean_size": 0.0, "mean_absolute_difference_in_changes_between_members_as_percent_of_their_mean_size": 0.6}, "PBEsol against r²SCAN": {"on_each_member's_sign": {"agree": 3, "disagree": 0}, "on_each_pair's_order": {"agree": 3, "disagree": 0}, "mean_difference": -0.0133, "mean_absolute_difference_as_percent_of_the_mean_size": 0.0, "mean_absolute_difference_in_changes_between_members_as_percent_of_their_mean_size": 1.3}}}, {"quantity": "shift from free N2H4's N bonded to 2 H and N, in eV", "methods_and_checks": ["Plane-wave PAW DFT in VASP 6.6.1, as the difference of total energies with and without a core hole, corrected on a surface for the hole's periodic images. Each functional takes the same structure, which r²SCAN+rVV10 in our DFT code relaxed, mostly from a learned potential's proposal. Each element's binding energies are tied to one measured line, so the functionals' agreement on their size shows little, and it's their changes between members that test them. The runs have a frozen core, and on our test molecules r²SCAN's 2p shifts of Al, Si, P and S were on average 6 to 7% larger than all-electron PySCF's, by up to 0.6 eV, and some metals' were off by as large a share or more. A small shift whose initial- and final-state parts nearly cancel can be off by a larger one. A member with unlike atoms of an element gives the sort that its note names. Unless the quantity names an element, that atom can be of another element from one member to the next, as the one that binds comes first. Outside metals each face has its own zero, its vacuum level, so a change of binding energy between faces includes that of their potentials, and spectra wouldn't show it as it stands. Members can differ in their site and coverage, and their own records have the known errors."], "members": [{"member": "α-cristobalite SiO₂(101) with 4.9 F per nm²", "note": "1s of N in N2H4, bonded to 2 H and N, and to Si of the surface; counted from free N2H4's N bonded to 2 H and N; its sort is unchecked against measurements", "r²SCAN": 2.06, "HSE06": 2.07, "PBEsol": 1.98}, {"member": "α-cristobalite SiO₂(101) with 4.9 single silanols per nm²", "note": "1s of N in N2H4 (which has no bond to the surface), bonded to 2 H and N; counted from free N2H4's N bonded to 2 H and N; its sort is unchecked against measurements", "r²SCAN": 0.78, "HSE06": 0.77, "PBEsol": 0.75}, {"member": "α-cristobalite SiO₂(101) with 2.4 OSiMe₃ and 2.4 OH per nm²", "note": "1s of N in N2H4 (which has no bond to the surface), bonded to 2 H and N; the mean of 1 at -1.29 and 1 at -0.96 in r²SCAN; counted from free N2H4's N bonded to 2 H and N; its sort is unchecked against measurements", "r²SCAN": -1.13, "HSE06": -1.14, "PBEsol": -1.2}], "agreement": {"margin": 0.1, "all methods": {"on_each_member's_sign": {"agree": 3, "disagree": 0}, "on_each_pair's_order": {"agree": 3, "disagree": 0}}, "HSE06 against r²SCAN": {"on_each_member's_sign": {"agree": 3, "disagree": 0}, "on_each_pair's_order": {"agree": 3, "disagree": 0}, "mean_difference": -0.00333, "mean_absolute_difference_as_percent_of_the_mean_size": 0.8, "mean_absolute_difference_in_changes_between_members_as_percent_of_their_mean_size": 0.6}, "PBEsol against r²SCAN": {"on_each_member's_sign": {"agree": 3, "disagree": 0}, "on_each_pair's_order": {"agree": 3, "disagree": 0}, "mean_difference": -0.06, "mean_absolute_difference_as_percent_of_the_mean_size": 4.5, "mean_absolute_difference_in_changes_between_members_as_percent_of_their_mean_size": 1.6}}}]}